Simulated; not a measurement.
{"formula": "Sr2CoScPO3", "space_group": "P4/nmm", "property": "magnetic ordering temperature, exchange couplings and magnons", "method": {"name": "r²SCAN linear response, with a classical Monte Carlo", "program": "The DFT code and UppASD 6.0.2"}, "notes": ["These values belong to the calculated collinear order, which may well not be the real one, and another order would have others.", "The spins are turned slightly, with all the electrons free to relax, and the energy is mapped on E = −Σ J e·e over pairs of unit vectors, so a positive J favours parallel spins.", "The Curie–Weiss temperature is much rougher than an ordering temperature, and can have the wrong sign where couplings compete.", "A coupling's neighbours are the number of such pairs that an atom of its first site has, on average.", "The remaining notes are on the crystal's structure and ground state.", "Without a U, r²SCAN can turn an insulating oxide or halide with moments into a metal.", "r²SCAN can give a metal moments that are too large, or that the real one lacks, and can choose the wrong order."], "caution": "Some of these results are doubtful; see the notes after them.", "values": {"curie_temperature_K": 112, "mean_field_temperature_K": 155, "curie_weiss_temperature_K": 155, "model_keeps_the_order": true, "magnon_bandwidth_meV": 191, "mean_spins_with_what_they_induce_μB": {"Co": 0.65}, "chief_couplings": [{"pair": "Co–Co", "distance_Å": 2.83, "neighbours": 4, "J_meV": 5.94}, {"pair": "Co–Co", "distance_Å": 4.0, "neighbours": 4, "J_meV": -0.99}, {"pair": "Co–Co", "distance_Å": 5.66, "neighbours": 4, "J_meV": 1.61}, {"pair": "Co–Co", "distance_Å": 6.32, "neighbours": 8, "J_meV": 0.45}, {"pair": "Co–Co", "distance_Å": 8.0, "neighbours": 4, "J_meV": 0.65}, {"pair": "Co–Co", "distance_Å": 8.49, "neighbours": 4, "J_meV": 1.08}, {"pair": "Co–Co", "distance_Å": 8.94, "neighbours": 8, "J_meV": 0.54}]}, "measured": ["Measured: Curie-Weiss temperature 6.8 K (polycrystal, Curie-Weiss fit)."], "structure": {"origin_choice": 2, "cell": {"a": 4, "c": 15.38}, "sites": [["Sr", "2c", 0.25, 0.25, 0.1771], ["Sr", "2c", 0.25, 0.25, 0.4117], ["Co", "2a", 0.75, 0.25, 0], ["Sc", "2c", 0.25, 0.25, 0.698], ["P", "2c", 0.25, 0.25, 0.9337], ["O", "2c", 0.25, 0.25, 0.5688], ["O", "4f", 0.75, 0.25, 0.279]], "relaxed_in": "r²SCAN", "starting_structure": "a calculated one from the Open Quantum Materials Database"}, "ground_state": {"method": "r²SCAN", "program": "dft", "energy_above_hull_meV_per_atom": 0, "magnetic_order": "ferromagnetic", "kind_of_order_is_decided_in_this_method": false}, "notes_on_the_results": {"notes": ["An oxide or a halide without a gap is often a false metal, whose couplings can be far from the real crystal's.", "In this calculation it is a metal.", "All of one atom's couplings add up to: Co +40.2 meV. The model fades them out between 12 and 24 Å, and each sum is of the faded ones, though the chief couplings are given whole.", "This order isn't quite stable in the model, but cooling it in UppASD finds nothing that is lower by a thousandth of its energy.", "In one direction its order has next to no stiffness, since its layers or chains are hardly coupled or since couplings cancel, and a lone layer or chain of such spins never quite orders. So the Monte Carlo's figure is only an estimate: the temperature at which the order spreads across the finite sample that was simulated, or across one of its layers. Whether and where the real crystal orders would depend on its anisotropy and on quantum fluctuations, which are left out.", "The magnons are from linear spin-wave theory without anisotropy, and some spins twist almost freely, at least in one direction, so no stiffness is given for the long waves. The higher magnons would be broadened by the electrons' spin flips. The model holds these small moments at a fixed size, so its magnons may be far off.", "The response is on a k-mesh of 432 points, with a smearing of 0.1 eV.", "Moments this small change their size as they turn, which the model leaves out, so the temperatures may be wrong by a factor of two or more.", "A metal's distant couplings converge slowly. In our test on 142 metals of up to 16 atoms, by the force theorem, a k-mesh 1.5 times as fine, with the couplings faded out by 36 Å, changed the mean-field temperature by a median 1%. It changed those stiffnesses and magnon speeds that we would give as values by a median 3%, and one in ten by over 14%, and it reversed the order's stability against small turns in 9 of the metals.", "The remaining notes are on the crystal's structure and ground state.", "The magnetic order is undecided, since the lowest states are too close to rank with confidence."]}, "run_times": {"this_property": ["r²SCAN single point (16 atoms, 64 k-points, spin-polarised, light settings): 13 s on 4 vCPUs (AMD EPYC).", "r²SCAN single point with exchange couplings (16 atoms, 432 k-points, spin-polarised): 9.2 min on 8 vCPUs (Intel Xeon).", "UppASD, classical Heisenberg Monte Carlo temperature scan with the model's ground state and spin waves (2 spins and 494 couplings per cell, supercells of some thousands of spins): 6.4 min on 2 vCPUs (AMD EPYC).", "Together these used 88 vCPU-minutes."]}}